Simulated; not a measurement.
{"formula": "Na2SbF5", "space_group": "P2_12_12_1", "property": "orbital make-up of the electronic states", "method": {"name": "r²SCAN, with Löwdin's projections of the states", "program": "our DFT code", "known_error": "In our tests on 61 crystals, our DFT code and VASP agreed within 0.05 eV on a centre and 1 point on a share nine times in ten, but another choice of orbitals often changes a share by 10 to 60% of itself, and typically moves a centre by 0.1 eV, or by 0.3 for an early metal's d and 0.7 for a metal's p."}, "notes": ["Our DFT code projects the states on free atoms' orbitals, made orthogonal by Löwdin's method, and our own script averages over energy, so counts and shares are approximate.", "A shell's centre is the mean energy of the middle 80% of its filled states, over all its element's atoms, and its marks are the means around their 10% and 90% points. Its count includes its share of the bonds, so a formally empty shell has one too.", "What a shell has below the lowest energy that is counted, as in the 2s bands of N, O and F, is left out, so its count can be short.", "Energies are from the valence-band top, and states are counted down to −12 eV, or −17 for Sb 5s. A shell may have gaps between its marks, so its centre is a mean and needn't be a level. Weight in a distant band can pull a mark far out, and the centre too.", "The shares of the highest filled and the lowest empty state are means over any states that are degenerate with them. Those within 0.3 eV can differ, since a flatter band nearby can outweigh that state.", "The rest of the states lies in shells that aren't named, such as most elements' outer s, or in no orbital, as between the atoms. Most metals' empty p shells aren't projected on, so their neighbours' counts and shares take in part of that weight.", "These states are calculated without spin–orbit coupling, which would split Sb 5p.", "The remaining notes are on the crystal's structure and ground state.", "The gap of a halide in r²SCAN is typically 25 to 35% too narrow, by our tests."], "caution": "The crystal's structure or ground state is in some doubt; see the notes after the results.", "structure": {"cell": {"a": 5.414, "b": 8.092, "c": 11.098}, "sites": [["Na", "4a", 0.0027, 0.1103, 0.2385], ["Na", "4a", 0.0799, 0.6447, 0.9352], ["Sb", "4a", 0.0128, 0.0766, 0.8797], ["F", "4a", 0.1135, -0.0015, 0.7091], ["F", "4a", 0.1384, 0.5554, 0.4475], ["F", "4a", 0.1811, 0.36, 0.2058], ["F", "4a", 0.1735, 0.3627, 0.627], ["F", "4a", 0.2185, 0.1022, 0.4259]], "relaxed_in": "r²SCAN", "starting_structure": "a calculated one from the Materials Project"}, "values": {"filled_shells": {"Sb 5s": {"electrons_per_atom": 1.6, "centre_eV": -5.16, "lower_mark_eV": -8.2, "upper_mark_eV": -0.1}, "Sb 5p": {"electrons_per_atom": 1.2, "centre_eV": -3.67, "lower_mark_eV": -5.0, "upper_mark_eV": -0.1}, "F 2p": {"electrons_per_atom": 5.7, "centre_eV": -3.25, "lower_mark_eV": -5.0, "upper_mark_eV": -2.2}}, "shares_within_0.3_eV_of_the_valence_band_top_percent": {"F 2p": 49, "Sb 5s": 31, "Sb 5p": 16, "the rest": 3}, "shares_within_0.3_eV_of_the_conduction_band_bottom_percent": {"Sb 5p": 54, "F 2p": 13, "Sb 5s": 2, "the rest": 31}, "shares_of_the_highest_filled_state_percent": {"F 2p": 50, "Sb 5s": 33, "Sb 5p": 15, "the rest": 2}, "shares_of_the_lowest_empty_state_percent": {"Sb 5p": 52, "F 2p": 13, "Sb 5s": 3, "the rest": 32}}, "ground_state": {"method": "r²SCAN", "program": "our DFT code", "energy_above_hull_meV_per_atom": 0, "magnetic_order": "none"}, "notes_on_the_results": {"notes": ["The remaining notes are on the crystal's structure and ground state.", "Learned potentials relaxed some other structures of this formula and put them higher, and DFT didn't calculate them, so one may still be lower."]}, "run_times": {"this_property": ["Our DFT code, r²SCAN single point with density of states (32 atoms, 45 k-points, 350-point k-mesh for the density of states): 85 s on 16 vCPUs (AMD EPYC)."]}}